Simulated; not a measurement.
{"formula": "CaFe2P2", "space_group": "I4/mmm", "property": "optical response and colour of a metal", "method": {"name": "r²SCAN", "program": "dft", "known_error": "In our tests on 21 metals, its reflectance near 633 nm missed the measured one by 4 percentage points in the median, but by 19 to 28 in copper, TiN and AuAl₂, and in an earlier test by 38 in VN."}, "notes": ["The spectrum is that of independent particles, without local fields or spin–orbit coupling. The free electrons' damping isn't calculated, but taken as 0.1 eV. The transitions between bands are smeared by 0.1 eV, and their lifetimes, which would smooth peaks and dips, are left out.", "A reflectance is a flat surface's at normal incidence, and the colour is that of its mirror reflection in daylight. They and ε are means over polarisations. The film is free-standing and has that mean ε, and the sunlight is AM1.5G. The sphere is far smaller than the wavelength, and a value for a range is a mean over photon energy.", "These are the figures of the magnetic order that is given, and can change much with that order. The plasma energy and colour can be far off if the moments are false. Its magnetic order, with its orbitals, has less symmetry than the structure, and so adds to any difference between polarisations. Domains, or warmth, would average that part out.", "The remaining notes are on the crystal's structure and ground state.", "In square sheets of Fe in tetrahedra, r²SCAN gives moments that are too large, and often a gap. Real crystals with such sheets are mostly metals, with smaller moments or, as in FeSe and LiFeAs, no magnetic order.", "r²SCAN can give a metal moments that are too large, or that the real one lacks, and can choose the wrong order."], "caution": "Some of these results are doubtful; see the notes after them.", "values": {"unscreened_plasma_energy_of_free_electrons_eV": null, "polarisation_of_plasmon_and_onset": "none, as they are those of the mean ε", "lowest_plasmon_eV": null, "interband_onset_eV": null, "reflectance_percent": {"450 nm": 43, "550 nm": 54, "633 nm": 53, "650 nm": 53}, "permittivity_at_633_nm": {"ε1": 1.7, "ε2": 22}, "interband_ε2": {"0.5 eV": 30, "0.75 eV": 27, "1 eV": 20, "1.25 eV": 20, "1.5 eV": 24, "2 eV": 21, "3 eV": 9.6, "5 eV": 8.9}, "colour_CIELAB": {"L*": 77, "a*": -3, "b*": 9, "C*": 9}, "sunlight_absorbed_by_an_opaque_piece_percent": 49, "daylight_through_a_10_nm_film_percent": 25, "width_of_hyperbolic_range_eV": null, "absorption_of_a_small_sphere_in_water_um2_per_um3": {"400 to 700 nm": 19, "700 to 1350 nm": 4.8}, "mean_interband_ε2_from_800_to_2500_nm": 24}, "structure": {"cell": {"a": 3.791, "c": 11.154}, "sites": [["Ca", "2a", 0, 0, 0], ["Fe", "4d", 0, 0.5, 0.25], ["P", "4e", 0, 0, 0.3602]], "relaxed_in": "r²SCAN", "starting_structure": "a measured one from the Crystallography Open Database"}, "ground_state": {"method": "r²SCAN", "program": "dft", "energy_above_hull_meV_per_atom": 0, "magnetic_order": "antiferromagnetic"}, "notes_on_the_results": {"notes": ["In this method it is a semimetal, whose few free carriers depend on how the Fermi level is smeared. Their plasma energy comes out about 1.2 eV (1.0 across c and 1.5 along c), which is too rough to count as a value, and the plasmon gets none either.", "Up to 8 eV, the mean ε₂ of the transitions between bands has local peaks of 25 at 1.6 eV and 9.8 at 5.2 eV. It is already over 1 at 0.3 eV, the lowest energy that is looked at, so no onset is given.", "At 633 nm, by axis, ε is 0.69 + 25i across c and 3.6 + 14i along c. Depending on the polarisation, the reflectance runs from 44 to 59%, a contrast of 15 points.", "Between 0.5 and 5 eV, a small sphere of it in water absorbs with its most prominent peak at 3.78 eV, where its cross-section for each volume is 45 μm² per μm³ and ε is −1.4 + 4.0i for the polarisation that absorbs most. The sphere's plasmon needs ε₁ near −3.5 and a small ε₂.", "From 2.47 eV to 3.90 eV, ε₁ is negative for one polarisation and positive for another, and that is the widest of several such stretches. But to count as hyperbolic it has to be larger in size than ε₂ in both, and no such range is 0.05 eV wide. Within that stretch it comes nearest at 3.32 eV, where ε is −1.7 + 7.9i across c and 2.3 + 4.5i along c.", "The order of its spins splits polarisations that the structure makes alike, so its contrast between polarisations and any hyperbolic range may owe something to that order, and aren't given as values.", "The remaining notes are on the crystal's structure and ground state.", "Its volume ends 8% larger and its cell's c ends 12% longer than in the measured structure from which it began, which is beyond the usual error.", "In its magnetic order, a distortion strains the crystal by up to 1.3%, which is averaged out in the structure that is given."]}, "run_times": {"this_property": ["r²SCAN single point with independent-particle optics (10 atoms, 640 k-points, 79 empty bands, spin-polarised): 35 min on 16 vCPUs (AMD EPYC)."]}}